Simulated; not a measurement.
{"step": "Ru(C2H5)Cp(CO)2* → Ru(CH3CH)Cp(CO)2* + H*", "covered_by": "CO*, 15 in the cell, or 8.9 a nm²", "abbreviations": {"Cp": "cyclopentadienyl, C5H5"}, "face": "Ru(10-15)", "about": "Part of a network of reactions for the thermal atomic layer deposition of Ru on itself. The slab was cut from the crystal at rev-vdW-DF2's lattice (a = 2.711, c = 4.276 Å), and is 7.2 Å thick, with its lowest 50% of atoms held. It has narrow (0001) terraces, between steps of both close-packed sorts. In rev-vdW-DF2's tests of this slab with Cl, CO and an adatom, a finer k-mesh than the energies' moved an energy of adsorption by up to 0.01 eV (0.6%), a wider cell (where the site was the same) by 0.01 eV (0.6%), and more held layers by 0.13 eV (7.0%), where the percentages are of those energies' mean size.", "method": "Plane-wave PAW DFT in our DFT code. rev-vdW-DF2 made the structures and vibrations, from starts that learned potentials proposed, and r²SCAN+rVV10, optB88-vdW and RPBE are single points on those structures. optB88-vdW is close kin to rev-vdW-DF2, so their agreement shows little. RPBE has no dispersion, so it binds large fragments too weakly, to the slab and to each other. A star marks what is adsorbed. Energies are electronic, with no zero-point energy unless they say so. PET-MAD ran with D3 dispersion. The slab is Ru100, with its lowest 50 atoms held, in a cell of 1.69 nm² by 25 Å, with a dipole correction. Its k-mesh is 2×2 shifted for structures and 2×2 shifted for energies, which are extrapolated from a Gaussian smearing of 0.2 eV. Each energy had a search for lower electronic states. rev-vdW-DF2's also tested for a magnet, and the other methods have spin only where it found one. In a bond or a structure the slab's atoms are marked (s) and the layer's (l), and z is from the slab's highest atom under the layer alone. Atoms count as bonded within 1.22 times the sum of their covalent radii plus 0.1 Å, and hollows of different stacking aren't told apart. Wavenumbers are with the slab held still, so by the reduced mass the stretch of a bond to one of its atoms is too low, by up to about half where that atom is much the lighter. The layer is held still too, so the stretch of a heavy atom's bond to one of its light atoms can be several times too low. The layer's copies are spectators, and whatever the equation names is added to them. Every structure has that same count, which stay whole on the slab but are arranged anew, and its energy is taken against the layer alone, as its own search arranged it, which needn't be the lowest way. What is added can squeeze the spectators into the rest of a small cell, which can cost more than on a wide face at this coverage. Only a metal atom that is added, bare or in a complex, may bond to spectators, and not if one of its ligands is their like. Any other bond to one counts as another species, and so as another step. Whether such a layer would form, or last at a process's temperature, isn't tested here. Each reactant and product is at its lowest found, in a cell of its own with the whole layer. But Ru(C2H5)Cp(CO)2* was sought by landing the free molecule, so a lower form may lie behind a barrier. A path may pass through such a form, and the values still count from the given one.", "the_layer_alone_in_rev-vdW-DF2": {"copies_by_their_bonds": {"C to 2 Ru": 7, "C to 1 Ru": 3, "C to 3 Ru": 3, "C to 4 Ru; O to 1 Ru": 1, "C to 3 Ru; O to 1 Ru": 1}}, "search": "The learned potential PET-MAD began 18 scans and 40 guesses with the bonds half made, tried tops in 64 further arrangements of the spectators, and refined the lowest. Another search began from a low pose of Ru(C2H5)Cp(CO)2* that DFT had relaxed. DFT tried only the lowest few paths, and a lower one may exist. Moves between sites, of the spectators too, are taken to be faster than the step.", "known_errors": ["Against 15 barriers of small molecules on Ru, Rh, Ir and NiAl, derived from measurements (three are those of functionals that match molecular beams, one of them RPBE), the mean absolute error was 0.41 eV (46% of the mean size) in rev-vdW-DF2, 0.50 (55%) in r²SCAN+rVV10, 0.35 (39%) in optB88-vdW and 0.16 (18%) in RPBE. On average rev-vdW-DF2 put the 7 from the gas 0.56 eV (77%) too low, the 5 splittings on the surface 0.29 eV (31%) too low and the 3 recombinations 0.28 eV (22%) too high. In rev-vdW-DF2, 29 differences between them of over 0.2 eV (0.87 on average) were 58% off, and 86% had the right sign. So rev-vdW-DF2 missed our pass mark (0.2 eV and 25%, with differences under 50% off and 85% right in sign). RPBE met it. Trends between faces are barely tested. No measured case had a halogen, a precursor or a large ligand, or was on Mo or a silicide.", "In all 26 whole reactions that were checked against tabulated enthalpies (of metal halides, carbonyls and RuO₄), all four methods put the way from the gaseous precursor to the film too far uphill, by a mean 1.6 to 1.9 eV a molecule (47% to 57% of the mean size). Their spread doesn't show this error, and how it's shared among the steps is unknown.", "That check is of clean faces. Among spectators only two values were checked, water's binding among O on Ru and CO's barrier to burning among O on Rh (with 0.44 of a layer, against the measured 0.5), and the mean absolute error was 0.18 eV (20% of the mean size) in rev-vdW-DF2, 0.33 (37%) in r²SCAN+rVV10, 0.18 (21%) in optB88-vdW and 0.27 (30%) in RPBE. These are too few for a pass.", "A lower arrangement may exist. A fragment that is no step's reactant has seldom had such a start.", "Of 161 random states and tops on covered faces, a search twice as long from another seed found one lower by over 0.1 eV for 29 (18%), by 1.12 eV at most, and only a higher one for 25. It found one for 1 of the 2 that had none.", "In 14 random cases with no spin in the narrower cells, VASP's r²SCAN+rVV10 gave the saddles' heights over their two ends within 0.008 eV of this program's on average (1.0% of their mean size), and 0.04 eV at worst."], "outcome": "The top is a saddle that was converged on DFT's forces, with a negative curvature along its mode. DFT relaxations from its two sides gave the structures before and after it. Those could stop at 0.05 eV/Å, so either may be a shelf and no true minimum.", "top_above_the_reactants_eV": {"covered": {"rev-vdW-DF2": 0.44, "r²SCAN+rVV10": 0.35, "optB88-vdW": 0.49, "RPBE": 0.18, "range": "0.31 eV, 85% of their mean size (0.14 eV without RPBE)"}}, "top_above_the_free_molecule_eV": {"clean": {"rev-vdW-DF2": -2.8, "r²SCAN+rVV10": -3.3, "optB88-vdW": -2.61, "RPBE": -0.45}}, "rates": {"about": "By transition-state theory, at kT/h over the highest in free energy of the top and the two sides, with no tunnelling, diffusion or count of equivalent paths. Where two fragments meet, a constant is per site, and is to be multiplied by both coverages. The adsorbate's atoms vibrate harmonically on a rigid slab, with imaginary modes and those under 50 cm⁻¹ raised to that, which understates the entropy of what is loosely bound. They leave out the layer's own vibrations and the entropy of its arrangements. The products apart have no energy here, so no rise to them is counted.", "°C": [200, 300, 400], "forward": {"rev-vdW-DF2_zero_point_change_to_the_top_eV": -0.14, "rev-vdW-DF2_prefactor_over_the_top_at_300_°C_per_s": "3.2e+12", "log10_rate_constant_per_s": {"rev-vdW-DF2": [9.3, 9.9, 10.3], "r²SCAN+rVV10": [10.3, 10.7, 11.0], "optB88-vdW": [8.8, 9.4, 9.9], "RPBE": [12.1, 12.2, 12.2], "range": [3.3, 2.8, 2.3], "range_without_RPBE": [1.5, 1.3, 1.1]}}}, "in_rev-vdW-DF2": {"apart": {"Ru(C2H5)Cp(CO)2*": "Ru to 3 Ru; C to 3 Ru; O to 1 Ru (×2); C to 2 Ru"}, "along_the_path": {"before": {"eV_against_the_top_on_the_structures_mesh": -0.06, "parting_C2–H4_Å": 1.22, "bonded": "Ru to 2 Ru; C to 1 Ru (×2); H to 1 Ru; C to 3 Ru; O to 1 Ru (×2)"}, "top": {"eV_against_the_top_on_the_structures_mesh": 0.0, "parting_C2–H4_Å": 1.48, "bonded": "Ru to 2 Ru; C to 1 Ru (×2); H to 1 Ru; C to 3 Ru; O to 1 Ru (×2)"}, "after": {"eV_against_the_top_on_the_structures_mesh": -0.19, "parting_C2–H4_Å": 2.13, "bonded": "Ru to 2 Ru; C to 1 Ru (×2); H to 3 Ru; C to 3 Ru; O to 1 Ru (×2)"}}, "at_the_top": {"bonds_to_the_slab_Å": {"Ru1–Ru(s)": [2.71, 2.73], "C2–Ru(s)": [2.23], "H4–Ru(s)": [1.75], "C19–Ru(s)": [2.12, 2.23, 2.37], "O20–Ru(s)": [2.26], "C21–Ru(s)": [2.01], "O22–Ru(s)": [2.18]}, "own_bonds_Å": {"Ru1–C2": 2.11, "C2–C5": 1.52, "Ru1–C9": 2.29, "Ru1–C11": 2.27, "C9–C11": 1.43, "Ru1–C13": 2.27, "C11–C13": 1.42, "Ru1–C15": 2.26, "C13–C15": 1.43, "Ru1–C17": 2.27, "C9–C17": 1.43, "C15–C17": 1.43, "Ru1–C19": 2.0, "C19–O20": 1.24, "Ru1–C21": 1.98, "C21–O22": 1.23}, "bader_charge_e": -0.45, "bader_charges_e": {"Ru1": 0.79, "C2": -0.29, "C5": 0.02, "C9": -0.1, "C11": -0.09, "C13": -0.1, "C15": -0.09, "C17": -0.07, "C19": 0.47, "O20": -1.05, "C21": 0.6, "O22": -1.12}, "work_function_eV": {"the_layer_alone": 6.63, "with_it": 5.42}, "wavenumbers_cm-1": "671i 59 65 87 125 138 153 181 198 223 226 264 303 311 318 344 353 366 393 420 434 451 480 494 534 568 580 584 611 809 817 819 845 868 924 931 940 976 995 999 1006 1031 1049 1053 1110 1221 1248 1337 1347 1350 1405 1409 1414 1433 1497 1512 1534 2824 2852 2989 3050 3144 3148 3156 3162 3173", "to_the_nearest_spectators_Å": ["O22–C(l) 2.75", "O20–O(l) 2.76", "O22–O(l) 2.79"], "structure_Å": "Ru1 0.00 0.00 2.36; C2 -0.15 -1.98 1.66; H3 -1.23 -2.19 1.46; H4 0.05 -2.38 0.25; C5 0.47 -3.11 2.46; H6 0.76 -3.95 1.80; H7 -0.26 -3.54 3.16; H8 1.37 -2.80 3.01; C9 0.94 -0.28 4.43; H10 1.89 -0.79 4.57; C11 -0.36 -0.89 4.42; H12 -0.57 -1.94 4.58; C13 -1.33 0.12 4.19; H14 -2.41 -0.03 4.11; C15 -0.64 1.37 4.04; H16 -1.10 2.33 3.85; C17 0.76 1.11 4.19; H18 1.55 1.85 4.10; C19 1.46 0.84 1.28; O20 2.54 1.44 1.38; C21 -1.49 0.30 1.09; O22 -2.65 -0.08 1.01; Ru(s) -0.17 1.40 0.04; Ru(s) 1.14 -1.02 0.10; Ru(s) 2.38 1.23 -0.87; Ru(s) -3.45 -0.41 -1.00; C(l) -4.41 -2.08 1.67; O(l) 5.12 0.46 1.49; O(l) -3.92 2.40 0.93"}}, "notes": ["Ru(C2H5)Cp(CO)2* is bound differently on the clean face (Ru to 4 Ru; C to 1 Ru (×4); O to 1 Ru (×2); C to 3 Ru), so the two faces' values are of unlike states.", "In RPBE the reactant lies above the free molecule at this structure, so barriers and rates from that state mean little there."], "doubts": ["The barrier to getting through the layer from the gas has no estimate here, and may be what limits this step."], "run_times": ["a search for a fragment's layers with the learned potential PET-MAD (170 atoms): 7,143 s on 16 vCPUs (AMD EPYC).", "anneals by molecular dynamics, and relaxations with a learned potential, and not DFT (130 atoms): 87 s on one shared H100.", "relaxations with a learned potential, and not DFT (130 atoms): 2 s on one shared H100.", "rev-vdW-DF2 relaxation of a slab in our DFT code, 4 runs (130 atoms): 490 to 1,223 s each on 16 vCPUs (Intel Xeon).", "rev-vdW-DF2 single point on a slab in our DFT code, with a search for lower electronic states, 3 runs (130 to 152 atoms): 95 to 964 s each on 16 vCPUs (Intel Xeon).", "a search for a fragment's poses with the learned potential PET-MAD (122 atoms): 2,779 s on 16 vCPUs (AMD EPYC).", "a search for a step's saddles with the learned potential PET-MAD, 3 runs (122 to 152 atoms): 1,388 to 3,163 s each on 16 vCPUs (AMD EPYC, Intel Xeon).", "a search for a fragment's poses among spectators with the learned potential PET-MAD (152 atoms): 3,620 s on 16 vCPUs (Intel Xeon).", "rev-vdW-DF2 search for a saddle and its ends in our DFT code, with the learned potential PET-MAD choosing the steps, 2 runs (152 atoms): 2,686 to 4,471 s each on 16 vCPUs (AMD EPYC 9755, Intel Xeon).", "r²SCAN+rVV10 single point on a slab in our DFT code, with a search for lower electronic states, 2 runs (130 to 152 atoms): 406 to 433 s each on 16 vCPUs (AMD EPYC, Intel Xeon).", "optB88-vdW single point on a slab in our DFT code, with a search for lower electronic states, 2 runs (130 to 152 atoms): 94 to 109 s each on 16 vCPUs (AMD EPYC).", "RPBE single point on a slab in our DFT code, with a search for lower electronic states, 2 runs (130 to 152 atoms): 64 to 90 s each on 16 vCPUs (AMD EPYC).", "rev-vdW-DF2 force constants of an adsorbate by finite differences in our DFT code, 4 runs (152 atoms): 1,288 to 2,153 s each on 16 vCPUs (AMD EPYC, Intel Xeon)."]}